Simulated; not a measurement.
{"formula": "Ba2AtBr3", "space_group": "P-4m2", "property": "band gap", "method": {"name": "HSE06, without phonons or spin–orbit coupling, but for the values that name the coupling", "program": "dft", "known_error": "We have no test against measurement on compounds of At, and in our tests on ten ionic halides to which it gave 4 to 6 eV, HSE06 was 1.1 to 2.6 eV narrower than the measured band gap."}, "notes": ["The change that spin–orbit coupling makes to the gap is from HSE06 made self-consistent with it.", "The remaining notes are on the crystal's structure and ground state.", "Nearly all the compounds of At from which the hull is built are copies of like elements' compounds, so a missing competing phase is likelier than usual.", "Spin–orbit coupling, left out unless a result names it, is strong in At. In our r²SCAN tests it raised four astatides' formation energies by 0.2 eV per At atom, lowered KAtF₄'s by as much, and narrowed the astatides' gaps by up to 0.9 eV."], "values": {"band_gap_eV": 4.63, "gap_type": "indirect", "valence_top_at": "M", "conduction_bottom_at": "Γ", "least_direct_gap_eV": 4.82, "least_direct_gap_at": "M", "band_gap_with_spin_orbit_eV": 4.09, "least_direct_gap_with_spin_orbit_eV": 4.18}, "structure": {"cell": {"a": 5.574, "c": 7.895}, "sites": [["Ba", "2g", 0, 0.5, 0.2659], ["At", "1a", 0, 0, 0], ["Br", "1b", 0.5, 0.5, 0], ["Br", "1c", 0.5, 0.5, 0.5], ["Br", "1d", 0, 0, 0.5]], "relaxed_in": "r²SCAN+rVV10", "starting_structure": "a guess, made by putting other elements into another crystal's structure, with its cell estimated from like compounds, by learned potentials and a fit to DFT's volumes"}, "ground_state": {"method": "r²SCAN+rVV10", "program": "dft", "energy_above_hull_meV_per_atom": 89, "band_gap_eV": 4.09, "band_gap_with_spin_orbit_eV": 3.6, "magnetic_order": "none"}, "run_times": {"this_property": ["HSE06 single point (6 atoms, 32 k-points): 16 s on 16 vCPUs (Intel Xeon).", "HSE06 single point with band energies (6 atoms, 3×3×3 k-mesh, bands at 1 k-point): 12 s on 16 vCPUs (Intel Xeon).", "HSE06+SOC single point with band energies (6 atoms, 3×3×3 k-mesh, bands at 1 k-point): 2.7 min on 16 vCPUs (Intel Xeon).", "Together these used 51 vCPU-minutes."]}}